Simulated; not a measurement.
{"fragment": "RuCl4", "formula": "RuCl4", "covered_by": "O*, 10 in the cell, or 9.8 a nm²", "face": "Ru(0001)", "about": "Part of a network of reactions for the thermal atomic layer deposition of Ru on itself. The slab was cut from the crystal at rev-vdW-DF2's lattice (a = 2.711, c = 4.276 Å), and is 6.4 Å thick, with its lowest 50% of atoms held. In rev-vdW-DF2's tests of this slab with Cl, CO and an adatom, a finer k-mesh than the energies' moved an energy of adsorption by up to 0.01 eV (0.5%), a wider cell (where the site was the same) by 0.01 eV (0.6%), and more held layers by 0.07 eV (3.3%), where the percentages are of those energies' mean size.", "method": "Plane-wave PAW DFT in our DFT code. rev-vdW-DF2 made the structures and vibrations, from starts that learned potentials proposed, and r²SCAN+rVV10, optB88-vdW and RPBE are single points on those structures. optB88-vdW is close kin to rev-vdW-DF2, so their agreement shows little. RPBE has no dispersion, so it binds large fragments too weakly, to the slab and to each other. A star marks what is adsorbed. Energies are electronic, with no zero-point energy unless they say so. PET-MAD ran with D3 dispersion. The slab is Ru64, with its lowest 32 atoms held, in a cell of 1.02 nm² by 25 Å, with a dipole correction. Its k-mesh is 2×2 shifted for structures and 3×3 shifted for energies, which are extrapolated from a Gaussian smearing of 0.2 eV. Each energy had a search for lower electronic states. rev-vdW-DF2's also tested for a magnet, and the other methods have spin only where it found one. In a bond or a structure the slab's atoms are marked (s) and the layer's (l), and z is from the slab's highest atom under the layer alone. Atoms count as bonded within 1.22 times the sum of their covalent radii plus 0.1 Å, and hollows of different stacking aren't told apart. Wavenumbers are with the slab held still, so by the reduced mass the stretch of a bond to one of its atoms is too low, by up to about half where that atom is much the lighter. The layer is held still too, so the stretch of a heavy atom's bond to one of its light atoms can be several times too low. The layer's copies are spectators, and whatever the equation names is added to them. Every structure has that same count, which stay whole on the slab but are arranged anew, and its energy is taken against the layer alone, as its own search arranged it, which needn't be the lowest way. What is added can squeeze the spectators into the rest of a small cell, which can cost more than on a wide face at this coverage. Only a metal atom that is added, bare or in a complex, may bond to spectators, and not if one of its ligands is their like. Any other bond to one counts as another species, and so as another step. Whether such a layer would form, or last at a process's temperature, isn't tested here.", "the_layer_alone_in_rev-vdW-DF2": {"copies_by_their_bonds": {"O to 3 Ru": 10}}, "known_errors": ["Against 9 binding energies of H, O and small molecules on Ru, Rh and Ir, derived from measurements, the mean absolute error was 0.33 eV (29% of the mean size) in rev-vdW-DF2, 0.49 (43%) in r²SCAN+rVV10, 0.33 (29%) in optB88-vdW and 0.29 (25%) in RPBE. In rev-vdW-DF2, all of them were too strong. RPBE's error is mostly that of NH₃ and two alkanes, which it binds too weakly or not at all. In rev-vdW-DF2, 7 differences between them of over 0.2 eV (0.61 on average) were 25% off, and 100% had the right sign. So rev-vdW-DF2 missed our pass mark (0.2 eV and 25%, with differences under 50% off and 85% right in sign). Trends between faces are barely tested. No measured case had a halogen, a precursor or a large ligand, or was on Mo or a compound.", "In all 26 whole reactions that were checked against tabulated enthalpies (of metal halides, carbonyls and RuO₄), all four methods put the way from the gaseous precursor to the film too far uphill, by a mean 1.6 to 1.9 eV a molecule (47% to 57% of the mean size). Their spread doesn't show this error, and how it's shared among the steps is unknown.", "That check is of clean faces. Among spectators only two values were checked, water's binding among O on Ru and CO's barrier to burning among O on Rh (with 0.44 of a layer, against the measured 0.5), and the mean absolute error was 0.18 eV (20% of the mean size) in rev-vdW-DF2, 0.33 (37%) in r²SCAN+rVV10, 0.18 (21%) in optB88-vdW and 0.27 (30%) in RPBE. These are too few for a pass.", "A lower arrangement may exist. A fragment that is no step's reactant has seldom had such a start.", "Of 161 random states and tops on covered faces, a search twice as long from another seed found one lower by over 0.1 eV for 29 (18%), by 1.12 eV at most, and only a higher one for 25. It found one for 1 of the 2 that had none.", "In 14 random cases with no spin in the narrower cells, VASP's r²SCAN+rVV10 gave the saddles' heights over their two ends within 0.008 eV of this program's on average (1.0% of their mean size), and 0.04 eV at worst."], "search": "The learned potential PET-MAD relaxed 56 starts, and then 32 changes to the lowest. The starts brought the free molecule down onto the layer or into a hole in it, or took its poses from the clean face, so a lower form may lie behind a barrier. Another learned potential relaxed the lowest again. DFT relaxed 5 of the proposed structures.", "reaction": "RuCl4(g) → RuCl4*", "its_energy_eV": {"covered": {"rev-vdW-DF2": -2.6, "r²SCAN+rVV10": -3.02, "optB88-vdW": -2.53, "RPBE": -0.18, "range": "2.84 eV, 136% of their mean size (0.49 eV without RPBE)", "signs": "agree"}, "clean": {"rev-vdW-DF2": -6.16, "r²SCAN+rVV10": -6.74, "optB88-vdW": -6.04, "RPBE": -3.91}}, "rise_from_the_clean_face_eV": {"rev-vdW-DF2": 3.56, "r²SCAN+rVV10": 3.72, "optB88-vdW": 3.52, "RPBE": 3.72, "range": "0.20 eV, 6% of their mean size (0.20 eV without RPBE)", "signs": "agree"}, "entrance": "PET-MAD pressed the molecule through the layer onto the slab and lifted it off in several ways, and DFT relaxed only the highest point of the lowest one or two, with the height of its centre held and springs that keep its bonds from stretching far, which can raise it. A point whose layer then moved by over 0.8 Å is passed over, so the easiest way in may be lower. It lay 2.7 Å from the slab, and at -0.65 eV against the free molecule in rev-vdW-DF2. So no clear barrier over the gas was seen, but the potential may hide one further in. In rev-vdW-DF2 it takes 0.7 eV/Å to hold it there, so it's on a steep slope, and the top lies elsewhere.", "in_rev-vdW-DF2": {"bonded": "Ru to 3 Ru; Cl to 1 Ru (×3); Ru to a spectator's O", "bonded_on_the_clean_face": "Ru to 3 Ru; Cl to 1 Ru (×2); Cl to 2 Ru (×2)", "bonds_to_the_slab_Å": {"Ru1–Ru(s)": [2.51, 2.88, 2.89], "Cl3–Ru(s)": [2.45], "Cl4–Ru(s)": [2.42], "Cl5–Ru(s)": [2.36]}, "own_bonds_Å": {"Ru1–Cl2": 2.27, "Ru1–Cl3": 2.34, "Ru1–Cl4": 2.29, "Ru1–Cl5": 2.43}, "bader_charge_e": -0.36, "bader_charges_e": {"Ru1": 0.94, "Cl2": -0.35, "Cl3": -0.29, "Cl4": -0.31, "Cl5": -0.35}, "work_function_eV": {"the_layer_alone": 6.38, "with_it": 6.5}, "wavenumbers_cm-1": "55 69 96 121 136 153 172 181 206 220 247 274 301 329 360", "to_the_nearest_spectators_Å": ["Ru1–O(l) 2.22", "Cl3–O(l) 2.66", "Cl4–O(l) 3.06"], "structure_Å": "Ru1 0.00 0.00 2.15; Cl2 -0.68 -0.56 4.25; Cl3 1.84 -1.41 2.42; Cl4 1.07 2.01 2.36; Cl5 -1.98 1.41 2.20; Ru(s) -0.74 -0.53 -0.19; Ru(s) 1.95 -0.62 0.11; Ru(s) 0.63 1.80 -0.01; Ru(s) -2.07 1.77 -0.14; O(l) -0.67 -1.91 1.24; O(l) 3.34 0.36 1.12; O(l) 0.64 4.81 1.20"}, "notes": ["Each method takes the free molecule at its own lowest spin, with 0 unpaired electrons in rev-vdW-DF2, but 4 in r²SCAN+rVV10. On the surface they all began from rev-vdW-DF2's spin, so one that favours another may bind it too weakly, by up to several tenths of an eV."], "doubts": ["Some of these results are doubtful; see the notes after them."], "notes_on_the_results": {"doubts": ["On PET-MAD 47 of 112 starts of RuCl4* on the clean face broke up, so it may split as it lands. Its state is only the lowest that stayed whole."]}, "run_times": ["a search for a fragment's layers with the learned potential PET-MAD (82 atoms): 707 s on 16 vCPUs (AMD EPYC).", "anneals by molecular dynamics, and relaxations with a learned potential, and not DFT (74 atoms): 107 s on one shared H100.", "relaxations with a learned potential, and not DFT, 2 runs (74 to 79 atoms): 1 to 2 s each on one shared H100.", "rev-vdW-DF2 relaxation of a slab in our DFT code, 9 runs (74 to 79 atoms): 36 to 435 s each on 16 vCPUs (AMD EPYC, Intel Xeon).", "rev-vdW-DF2 single point on a slab in our DFT code, with a search for lower electronic states, 5 runs (74 to 79 atoms): 19 to 499 s each on 16 vCPUs (AMD EPYC, Intel Xeon).", "a search for a fragment's poses with the learned potential PET-MAD (69 atoms): 851 s on 16 vCPUs (AMD EPYC).", "a search for a fragment's poses among spectators with the learned potential PET-MAD (79 atoms): 395 s on 16 vCPUs (AMD EPYC).", "r²SCAN+rVV10 single point on a slab in our DFT code, with a search for lower electronic states, 3 runs (74 to 79 atoms): 116 to 767 s each on 16 vCPUs (AMD EPYC, Intel Xeon).", "optB88-vdW single point on a slab in our DFT code, with a search for lower electronic states, 3 runs (74 to 79 atoms): 38 to 131 s each on 16 vCPUs (AMD EPYC, Intel Xeon).", "RPBE single point on a slab in our DFT code, with a search for lower electronic states, 3 runs (74 to 79 atoms): 33 to 80 s each on 16 vCPUs (AMD EPYC, Intel Xeon).", "rev-vdW-DF2 force constants of an adsorbate by finite differences in our DFT code (79 atoms): 590 s on 16 vCPUs (Intel Xeon).", "rev-vdW-DF2 relaxation with a molecule's height held in our DFT code, with the learned potential PET-MAD choosing the steps, 2 runs (79 atoms): 212 to 257 s each on 16 vCPUs (AMD EPYC, Intel Xeon)."]}